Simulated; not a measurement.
{"formula": "CaMgPtGa2", "space_group": "Imm2", "property": "Bader charges", "method": {"name": "r²SCAN, with Bader's analysis of the density", "program": "our DFT code", "known_error": "In our tests on over 100 crystals, our DFT code's and VASP's mean charges of an element differed by 0.01 e in the median, and by about 0.3 e at most, in perchlorates, where our DFT code's match a calculation with all the electrons."}, "notes": ["Sites are numbered by element in the order of the structure's list, and are given only where an element's atoms differ by 0.05 e or more.", "A Bader charge is not an oxidation state: in a salt it's usually smaller, and in an alloy it also counts how the atoms share the space.", "Our own script averages the atoms' charges, and gives any maximum of the density on a bond between two like atoms of a non-metal or metalloid to those atoms.", "Electrons between the atoms, as in an electride, count as an atom's unless the density has a maximum there.", "The values leave out spin–orbit coupling."], "values": {"mean_charges_e": {"Ca": 1.43, "Mg": 1.53, "Pt": -1.91, "Ga": -0.52}, "charges_of_unlike_sites_e": {"Ga1": -0.87, "Ga2": -0.17}, "mean_basin_volumes_Å3": {"Ca": 14.4, "Mg": 6.5, "Pt": 32.2, "Ga": 23.8}}, "structure": {"cell": {"a": 4.222, "b": 4.185, "c": 11.391}, "sites": [["Ca", "2a", 0, 0, 0], ["Mg", "2b", 0, 0.5, 0.2421], ["Pt", "2a", 0, 0, 0.6089], ["Ga", "2a", 0, 0, 0.3931], ["Ga", "2b", 0, 0.5, 0.7438]], "relaxed_in": "r²SCAN", "starting_structure": "a calculated one from the Alexandria database"}, "ground_state": {"method": "r²SCAN", "program": "our DFT code", "energy_above_hull_meV_per_atom": 73, "magnetic_order": "none"}, "run_times": {"this_property": ["Our DFT code, r²SCAN single point with Bader charges (5 atoms, 864 k-points): 29 s on 4 vCPUs (AMD EPYC)."]}}